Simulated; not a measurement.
{"formula": "LaPdCuAl2", "space_group": "P4/nmm", "property": "plasma frequency and Fermi velocity", "method": {"name": "r²SCAN", "program": "The DFT code and BoltzTraP2 26.3.1", "known_error": "In our tests on 28 metals, its plasma frequencies missed the measured ones by 13% in the median and were mostly too high, most of all in the magnets Fe and FeSn, at 1.7 and 2.6 times the measured."}, "notes": ["BoltzTraP2 interpolated the bands from 680 irreducible k-points. The sums over the Fermi surface are at 300 K, without spin–orbit coupling. The plasma frequency is Drude's, unscreened. All electrons are taken to have one mean free path λ, which isn't calculated. Correlations that make electrons heavier are left out."], "structure": {"origin_choice": 2, "cell": {"a": 4.294, "c": 10.373}, "sites": [["La", "2c", 0.25, 0.25, 0.2554], ["Pd", "2a", 0.75, 0.25, 0], ["Cu", "2c", 0.25, 0.25, 0.6296], ["Al", "2b", 0.75, 0.25, 0.5], ["Al", "2c", 0.25, 0.25, 0.8732]], "relaxed_in": "r²SCAN", "starting_structure": "a calculated one from the Open Quantum Materials Database"}, "values": {"plasma_frequency_eV": 4.32, "rms_fermi_velocity_1e5_m_per_s": 4.53, "resistivity_times_mean_free_path_1e-16_ohm_m2": 12.7, "lowest_plasma_frequency_eV": 2.91, "highest_plasma_frequency_eV": 4.87, "resistivity_times_mean_free_path_along_best_axis_1e-16_ohm_m2": 9.97, "resistivity_times_mean_free_path_along_worst_axis_1e-16_ohm_m2": 27.5}, "ground_state": {"method": "r²SCAN", "program": "dft", "energy_above_hull_meV_per_atom": 38, "magnetic_order": "none"}, "notes_on_the_results": {"notes": ["The plasma frequency is 4.87 eV in the ab plane and 2.91 along c, with a root mean square of 4.32. On their own k-mesh, these sums have 0.67 states per eV and atom at the Fermi level.", "The resistivity times λ is 9.97 × 10⁻¹⁶ Ω m² in the ab plane and 27.5 along c, with a harmonic mean of 12.7."]}, "run_times": {"this_property": ["r²SCAN single point with band energies (10 atoms, 256 k-points, bands at 50 k-points): 15 s on 4 vCPUs (AMD EPYC).", "r²SCAN single point with band energies, 6 runs (10 atoms, 256 k-points): from 8 s (bands at 126 k-points) to 19 s (bands at 680 k-points) on 16 vCPUs (AMD EPYC), summing to 85 s.", "BoltzTraP2, band interpolation and Boltzmann transport, 4 runs (10 atoms, 8 bands): from 3 s (50 irreducible k-points) to 7 s (680 irreducible k-points) on 4 vCPUs (AMD EPYC), summing to 19 s.", "Together these used 25 vCPU-minutes."]}}